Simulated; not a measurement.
{"material": "P6₃/mcm Y₅Si₃(0001) on Pnma Ni₂Si(101)", "family": "joints between two conductors", "design": {"substrate": "Ni2Si", "film": "Y5Si3", "fit": 1}, "method": "One abrupt interface between two stoichiometric slabs in vacuum, at 0 K, with the film strained to the substrate. Indices are on the axes of each space group's standard setting. Each crystal was relaxed beforehand in r²SCAN+rVV10 in VASP. The learned potential PET-MAD ranked its faces and endings, and with D3 chose the arrangement, and but for magnetic metals and some other magnets set the film's thinning and inner displacements and each slab's far face, which DFT holds as they are. r²SCAN+rVV10 in our DFT code (PAW, 480 eV, dipole correction) relaxed up to 6 Å on each side of the interface, and the same atoms of each slab alone, for up to three pairs of endings. The values are those of the pair with the highest work of separation less the cost of its two cuts, which is the potential's less what the bare slabs gain in DFT.", "check_against_measurements": {"summary": "The works were compared with published values for 30 pairs. The 6 pairs of solid elements, whose values rest on estimated surface energies, were 0.27 J/m² off (root mean square), but the 24 of a metal on a carbide, nitride or boride, mostly measured as liquid drops and then raised by 28% (the median by which the solid metals' calculated surface energies exceed their liquids' measured surface tensions), were 1.3 J/m² too high on average, and their differences hardly beat predicting none (1.15 against 1.26 J/m²). The work functions of 41 faces, nearly all of elements, were 0.31 eV off, and 0.11 eV too low on average. Works between other compounds, and the distance, are unchecked. About a fifth of the library was added after this comparison: most of its magnets, ordered alloys and semimetals, every crystal of over 24 atoms, and those with Pr, Nd or a noble gas.", "properties": {"work of separation": {"bar": "missed, with an error in a change of 1.18 J/m², against a bar of 0.45 and 1.44 for predicting no change", "least_change_taken_as_resolved": "1.45 J/m²"}, "contact potential": {"bar": "missed, with an error in a change of 0.41 eV, against a bar of 0.30 and 0.82 for predicting no change", "least_change_taken_as_resolved": "0.45 eV"}}}, "warnings": ["Nothing tests how far the two crystals would react in time, or whether this interface could be grown. Other faces, endings or oxygen contents can give very different values."], "caution": "Some of these results are doubtful; see the notes after them.", "substrate": {"formula": "Ni2Si", "space_group": "Pnma", "lattice_lengths_A": [4.913, 3.698, 6.996], "face": "(101)", "cells_in_the_ending": 1, "outer_planes_before_relaxing": "NiSi, Ni₂ at 0.5 Å, NiSi at 1.0 Å, NiSi at 2.1 Å", "on_the_relaxed_bare_face": "each element's outermost atom lies at a depth of 0.0 Å for Ni and 0.2 Å for Si", "bare_work_function_eV": 4.97}, "film": {"formula": "Y5Si3", "space_group": "P6_3/mcm", "lattice_lengths_A": [8.437, 8.437, 6.378], "face": "(0001)", "cells_in_the_ending": 1, "outer_planes_before_relaxing": "Y₂, Y₃Si₃ at 1.6 Å", "on_the_relaxed_bare_face": "each element's outermost atom lies at a depth of 0.0 Å for Y and 1.4 Å for Si", "note": "The lattice lengths are the unstrained crystal's, and the bare levels the strained film's.", "bare_work_function_eV": 2.37}, "fit": "2 cells of Y₅Si₃(0001) on 4 of Ni₂Si(101), with [11-20] along [10-1], in 126.5 Å² and 208 atoms; the film is strained by +1.3% and +1.2% in the plane and −0.8% along its normal", "values": {"work_of_separation_J_per_m2": 3.09, "shortest_distance_across_A": 2.42, "contact_potential_eV": -2.6}, "standard_errors": {"work_of_separation_J_per_m2": 0.09, "contact_potential_eV": 0.69, "shortest_distance_across_A": 0.08}, "definitions": {"work_of_separation_J_per_m2": "The energy to part the interface into two relaxed slabs, with the film still strained.", "shortest_distance_across_A": "The shortest distance between an atom of the substrate and one of the film.", "contact_potential_eV": "The film's work function less the substrate's, on the bare faces that join.", "standard_errors": "Rough allowances for tied endings, a field in a slab, charge in r²SCAN's bands or a semimetal's gap on the k-mesh. They aren't statistical, and leave out the method's own error."}, "search": ["the learned potential PET-MAD, with D3's dispersion, relaxed 126 placings of 9 pairs of endings, and has a work of separation of 3.25 J/m² for this one", "Ni₂Si ends, before relaxing and in one cell of its face, in NiSi, Ni₂ at 0.5 Å, NiSi at 1.0 Å, NiSi at 2.1 Å", "Y₅Si₃ ends, before relaxing and in one cell of its face, in Y₂, Y₃Si₃ at 1.6 Å"], "other_endings": ["in the same DFT with Ni₂Si ending in Ni₂Si, NiSi at 0.8 Å, NiSi at 1.8 Å, Ni₂Si at 2.4 Å, which ranks 0.01 J/m² behind: contact potential −2.40 eV and work of separation 3.26 J/m², with a bare work function of 4.78 eV for Ni₂Si and Si–Ni nearest across (its joined cell's furthest atom, of Ni, moved 2.51 Å; less sure, for a rearranged joined cell)", "in the same DFT with Y₅Si₃ ending in Y₃Si₃, Y₂ at 1.6 Å, which ranks 0.08 J/m² behind: contact potential −1.21 eV and work of separation 3.02 J/m², with a bare work function of 3.76 eV for Y₅Si₃ and Si–Ni nearest across (its joined cell's furthest atom, of Si, moved 0.62 Å)", "another pair of endings ties with the first, in this ranking or in the potential's alone, so its values could have come first"], "bonding": "shortest distance across 2.42 Å (Si–Ni, the film's atom first); contacts within 1.17 times their covalent radii and 0.7 Å of both atoms' shortest: Si–Ni 2.4 per nm² at 2.42–2.44 Å, Y–Ni 26.9 per nm² at 2.49–3.33 Å, Y–Si 12.7 per nm² at 2.80–3.34 Å", "structure": {"cell_A": [[0.0, 8.549, 0.0], [-14.792, 0.0, 0.0], [0.0, 0.0, 35.84]], "symbols": "Ni Si Ni Ni Ni Si Si Ni Ni Ni Si Ni Ni Si Ni Ni Ni Si Si Ni Ni Ni Si Ni Ni Si Ni Ni Ni Si Si Ni Ni Ni Si Ni Ni Si Ni Ni Ni Si Si Ni Ni Ni Si Ni Ni Si Ni Ni Ni Si Si Ni Ni Ni Si Ni Ni Si Ni Ni Ni Si Si Ni Ni Ni Si Ni Ni Si Ni Ni Ni Si Si Ni Ni Ni Si Ni Ni Si Ni Ni Ni Si Si Ni Ni Ni Si Ni Ni Si Ni Ni Ni Si Si Ni Ni Ni Si Ni Ni Si Ni Ni Ni Si Si Ni Ni Ni Si Ni Ni Si Ni Ni Ni Si Si Ni Ni Ni Si Ni Ni Si Ni Ni Ni Si Si Ni Ni Ni Si Ni Y Y Y Si Si Si Y Y Y Y Y Si Si Si Y Y Y Y Y Si Si Si Y Y Y Y Y Si Si Si Y Y Y Y Y Si Si Si Y Y Y Y Y Si Si Si Y Y Y Y Y Si Si Si Y Y Y Y Y Si Si Si Y Y", "substrate_atoms": 144, "positions_from_the_learned_potential_A": [[-10.17, 1.71, 6.6], [-8.32, 5.54, 6.82], [-10.17, 6.78, 6.98], [-8.32, 0.12, 6.92], [-10.17, 4.25, 7.23], [-8.32, 2.72, 7.31], [-10.17, 0.13, 8.25], [-8.32, 6.99, 8.71], [-10.17, 2.46, 8.95], [-8.32, 4.33, 9.0], [-10.17, 5.68, 9.15], [-8.32, 0.79, 9.5], [-10.17, 7.66, 10.36], [-8.32, 2.74, 10.66], [-10.17, 4.09, 10.85], [-8.32, 6.0, 10.93], [-10.17, 1.49, 11.27], [-8.32, 8.34, 11.53], [-10.17, 5.88, 12.3], [-8.32, 4.13, 12.57], [-10.18, 8.18, 12.93], [-8.32, 1.51, 13.01], [-10.18, 2.87, 13.22], [-8.32, 6.48, 13.52], [-10.21, 4.83, 14.38], [-8.32, 8.47, 14.69], [-10.18, 1.25, 14.89], [-8.32, 3.17, 14.82], [-10.13, 7.1, 15.18], [-8.32, 5.51, 15.66], [-10.23, 3.23, 16.12], [-8.32, 1.39, 16.59], [-10.44, 5.46, 17.37], [-8.32, 6.27, 17.92], [-9.54, 7.98, 17.16], [-8.32, 3.86, 17.25], [-6.47, 1.71, 6.6], [-4.62, 5.54, 6.82], [-6.47, 6.78, 6.98], [-4.62, 0.12, 6.92], [-6.47, 4.25, 7.23], [-4.62, 2.72, 7.31], [-6.47, 0.13, 8.25], [-4.62, 6.99, 8.71], [-6.47, 2.46, 8.95], [-4.62, 4.33, 9.0], [-6.47, 5.68, 9.15], [-4.62, 0.79, 9.5], [-6.47, 7.66, 10.36], [-4.62, 2.74, 10.66], [-6.47, 4.09, 10.85], [-4.62, 6.0, 10.93], [-6.47, 1.49, 11.27], [-4.62, 8.34, 11.53], [-6.47, 5.88, 12.3], [-4.64, 4.14, 12.56], [-6.47, 8.18, 12.93], [-4.61, 1.56, 13.03], [-6.46, 2.87, 13.22], [-4.63, 6.52, 13.51], [-6.43, 4.83, 14.38], [-4.61, 8.49, 14.67], [-6.46, 1.25, 14.89], [-4.39, 3.33, 14.91], [-6.51, 7.1, 15.18], [-4.63, 5.61, 15.69], [-6.41, 3.23, 16.13], [-4.53, 1.46, 16.43], [-6.2, 5.45, 17.38], [-4.9, 7.7, 16.95], [-7.09, 7.98, 17.16], [-4.54, 3.72, 17.42], [-2.77, 1.71, 6.6], [-0.92, 5.54, 6.82], [-2.77, 6.78, 6.98], [-0.92, 0.12, 6.92], [-2.77, 4.25, 7.23], [-0.92, 2.72, 7.31], [-2.77, 0.13, 8.25], [-0.92, 6.99, 8.71], [-2.77, 2.46, 8.95], [-0.92, 4.33, 9.0], [-2.77, 5.68, 9.15], [-0.92, 0.79, 9.5], [-2.77, 7.66, 10.36], [-0.92, 2.74, 10.66], [-2.77, 4.09, 10.85], [-0.93, 6.0, 10.93], [-2.77, 1.49, 11.27], [-0.92, 8.34, 11.53], [-2.8, 6.04, 12.13], [-0.92, 4.13, 12.55], [-2.8, 8.22, 12.99], [-0.92, 1.54, 13.04], [-2.74, 2.89, 13.23], [-0.93, 6.59, 13.36], [-2.72, 5.01, 14.03], [-0.93, 8.4, 14.68], [-2.65, 1.29, 14.86], [-0.92, 3.28, 15.08], [-2.86, 7.22, 15.46], [-0.93, 5.84, 15.54], [-2.63, 2.62, 16.75], [-0.92, 1.49, 17.76], [-2.66, 4.72, 16.27], [-0.93, 7.77, 16.97], [-2.94, 0.27, 17.62], [-0.92, 3.95, 17.82], [-13.87, 1.71, 6.6], [-12.02, 5.54, 6.82], [-13.87, 6.78, 6.98], [-12.02, 0.12, 6.92], [-13.87, 4.25, 7.23], [-12.02, 2.72, 7.31], [-13.87, 0.13, 8.25], [-12.02, 6.99, 8.71], [-13.87, 2.46, 8.95], [-12.02, 4.33, 9.0], [-13.87, 5.68, 9.15], [-12.02, 0.79, 9.5], [-13.87, 7.66, 10.36], [-12.02, 2.74, 10.66], [-13.87, 4.09, 10.85], [-12.02, 6.0, 10.93], [-13.87, 1.49, 11.27], [-12.02, 8.34, 11.53], [-13.85, 6.04, 12.13], [-12.0, 4.14, 12.56], [-13.85, 8.22, 12.99], [-12.03, 1.56, 13.04], [-13.9, 2.89, 13.23], [-12.01, 6.52, 13.5], [-13.92, 5.01, 14.02], [-12.03, 8.48, 14.67], [-13.99, 1.29, 14.87], [-12.25, 3.33, 14.91], [-13.79, 7.22, 15.46], [-12.01, 5.62, 15.68], [-14.01, 2.62, 16.75], [-12.1, 1.47, 16.43], [-13.98, 4.72, 16.26], [-11.74, 7.71, 16.95], [-13.71, 0.27, 17.6], [-12.1, 3.72, 17.42], [-10.32, 4.84, 29.23], [-8.33, 8.29, 29.23], [-13.73, 0.56, 29.24], [-12.97, 3.31, 29.18], [-0.93, 7.09, 29.18], [-11.08, 7.58, 29.17], [-10.79, 1.72, 27.97], [-13.27, 5.99, 27.97], [-13.88, 2.78, 26.25], [-8.33, 3.86, 26.25], [-10.18, 7.06, 26.25], [-11.2, 4.33, 26.27], [-0.93, 5.04, 26.27], [-12.85, 0.06, 26.27], [-13.25, 5.99, 24.7], [-10.79, 1.72, 24.7], [-10.13, 4.95, 23.16], [-8.32, 8.06, 23.13], [-13.92, 0.65, 23.13], [-12.82, 3.41, 23.16], [-0.92, 6.9, 23.06], [-11.24, 7.66, 23.1], [-11.0, 1.81, 21.55], [-13.2, 5.93, 21.51], [-13.87, 2.76, 19.72], [-8.32, 4.12, 20.02], [-10.16, 7.12, 19.96], [-11.35, 4.38, 19.62], [-0.92, 5.06, 20.03], [-12.77, 8.53, 19.99], [-13.52, 6.05, 18.32], [-10.43, 1.73, 18.49], [-2.93, 0.57, 29.23], [-0.93, 4.01, 29.23], [-6.33, 4.84, 29.24], [-5.58, 7.58, 29.18], [-8.33, 2.82, 29.18], [-3.69, 3.31, 29.17], [-3.39, 6.0, 27.97], [-5.87, 1.71, 27.97], [-6.48, 7.05, 26.25], [-0.93, 8.13, 26.25], [-2.78, 2.78, 26.25], [-3.8, 0.05, 26.27], [-8.32, 0.76, 26.27], [-5.45, 4.33, 26.27], [-5.86, 1.72, 24.7], [-3.4, 5.99, 24.7], [-2.73, 0.64, 23.13], [-0.93, 3.78, 23.03], [-6.52, 4.95, 23.16], [-5.41, 7.66, 23.1], [-8.32, 2.57, 22.81], [-3.82, 3.42, 23.16], [-3.45, 5.92, 21.51], [-5.65, 1.83, 21.55], [-6.48, 7.12, 19.96], [-0.93, 8.25, 20.0], [-2.77, 2.76, 19.73], [-3.87, 8.54, 20.02], [-8.32, 1.1, 20.6], [-5.29, 4.38, 19.61], [-6.21, 1.73, 18.49], [-3.12, 6.05, 18.32]], "relaxed_positions_A": [[-10.17, 1.71, 6.6], [-8.32, 5.54, 6.82], [-10.17, 6.78, 6.98], [-8.32, 0.12, 6.92], [-10.17, 4.25, 7.23], [-8.32, 2.72, 7.31], [-10.17, 0.13, 8.25], [-8.32, 6.99, 8.71], [-10.17, 2.46, 8.95], [-8.32, 4.33, 9.0], [-10.17, 5.68, 9.15], [-8.32, 0.79, 9.5], [-10.17, 7.66, 10.36], [-8.32, 2.74, 10.66], [-10.17, 4.09, 10.85], [-8.32, 6.0, 10.93], [-10.17, 1.49, 11.27], [-8.32, 8.34, 11.53], [-10.17, 5.81, 12.36], [-8.32, 4.09, 12.58], [-10.17, 8.12, 12.92], [-8.32, 1.51, 13.0], [-10.19, 2.86, 13.27], [-8.32, 6.43, 13.57], [-10.2, 4.82, 14.47], [-8.32, 8.46, 14.65], [-10.18, 1.23, 14.88], [-8.32, 3.13, 14.86], [-10.12, 7.14, 15.21], [-8.32, 5.49, 15.75], [-10.22, 3.13, 16.18], [-8.32, 1.24, 16.62], [-10.35, 5.41, 17.15], [-8.32, 6.12, 18.11], [-9.54, 7.83, 17.3], [-8.32, 3.74, 17.31], [-6.47, 1.71, 6.6], [-4.62, 5.54, 6.82], [-6.47, 6.78, 6.98], [-4.62, 0.12, 6.92], [-6.47, 4.25, 7.23], [-4.62, 2.72, 7.31], [-6.47, 0.13, 8.25], [-4.62, 6.99, 8.71], [-6.47, 2.46, 8.95], [-4.62, 4.33, 9.0], [-6.47, 5.68, 9.15], [-4.62, 0.79, 9.5], [-6.47, 7.66, 10.36], [-4.62, 2.74, 10.66], [-6.47, 4.09, 10.85], [-4.62, 6.0, 10.93], [-6.47, 1.49, 11.27], [-4.62, 8.34, 11.53], [-6.48, 5.81, 12.36], [-4.63, 4.1, 12.58], [-6.47, 8.12, 12.92], [-4.61, 1.54, 13.04], [-6.45, 2.86, 13.27], [-4.63, 6.5, 13.52], [-6.44, 4.82, 14.47], [-4.6, 8.47, 14.68], [-6.46, 1.23, 14.88], [-4.41, 3.31, 14.95], [-6.52, 7.15, 15.21], [-4.57, 5.59, 15.68], [-6.42, 3.13, 16.18], [-4.55, 1.42, 16.46], [-6.3, 5.41, 17.15], [-4.89, 7.63, 16.97], [-7.1, 7.83, 17.3], [-4.59, 3.71, 17.47], [-2.77, 1.71, 6.6], [-0.92, 5.54, 6.82], [-2.77, 6.78, 6.98], [-0.92, 0.12, 6.92], [-2.77, 4.25, 7.23], [-0.92, 2.72, 7.31], [-2.77, 0.13, 8.25], [-0.92, 6.99, 8.71], [-2.77, 2.46, 8.95], [-0.92, 4.33, 9.0], [-2.77, 5.68, 9.15], [-0.92, 0.79, 9.5], [-2.77, 7.66, 10.36], [-0.92, 2.74, 10.66], [-2.77, 4.09, 10.85], [-0.93, 6.0, 10.93], [-2.77, 1.49, 11.27], [-0.92, 8.34, 11.53], [-2.8, 5.98, 12.17], [-0.92, 4.09, 12.56], [-2.8, 8.19, 13.0], [-0.92, 1.51, 13.06], [-2.74, 2.85, 13.31], [-0.93, 6.57, 13.35], [-2.72, 4.98, 14.09], [-0.92, 8.37, 14.72], [-2.64, 1.26, 14.95], [-0.92, 3.25, 15.12], [-2.84, 7.22, 15.51], [-0.92, 5.8, 15.51], [-2.64, 2.6, 16.86], [-0.92, 1.39, 17.78], [-2.62, 4.69, 16.35], [-0.92, 7.67, 17.04], [-2.94, 0.23, 17.64], [-0.92, 3.87, 17.98], [-13.87, 1.71, 6.6], [-12.02, 5.54, 6.82], [-13.87, 6.78, 6.98], [-12.02, 0.12, 6.92], [-13.87, 4.25, 7.23], [-12.02, 2.72, 7.31], [-13.87, 0.13, 8.25], [-12.02, 6.99, 8.71], [-13.87, 2.46, 8.95], [-12.02, 4.33, 9.0], [-13.87, 5.68, 9.15], [-12.02, 0.79, 9.5], [-13.87, 7.66, 10.36], [-12.02, 2.74, 10.66], [-13.87, 4.09, 10.85], [-12.02, 6.0, 10.93], [-13.87, 1.49, 11.27], [-12.02, 8.34, 11.53], [-13.84, 5.98, 12.17], [-12.01, 4.1, 12.58], [-13.84, 8.19, 13.0], [-12.03, 1.54, 13.04], [-13.91, 2.85, 13.31], [-12.01, 6.5, 13.52], [-13.93, 4.98, 14.09], [-12.04, 8.47, 14.68], [-14.01, 1.26, 14.95], [-12.23, 3.31, 14.95], [-13.8, 7.22, 15.51], [-12.07, 5.59, 15.68], [-14.0, 2.6, 16.86], [-12.1, 1.42, 16.46], [-14.02, 4.69, 16.35], [-11.75, 7.63, 16.97], [-13.7, 0.23, 17.64], [-12.05, 3.7, 17.47], [-10.32, 4.78, 29.35], [-8.32, 8.23, 29.35], [-13.72, 0.5, 29.35], [-12.97, 3.24, 29.29], [-0.93, 7.03, 29.29], [-11.08, 7.52, 29.28], [-10.78, 1.66, 28.09], [-13.26, 5.93, 28.09], [-13.87, 2.72, 26.36], [-8.32, 3.79, 26.36], [-10.17, 7.0, 26.36], [-11.19, 4.27, 26.39], [-0.92, 4.97, 26.38], [-12.84, -0.01, 26.39], [-13.25, 5.93, 24.81], [-10.79, 1.66, 24.81], [-10.13, 4.88, 23.28], [-8.32, 7.99, 23.24], [-13.92, 0.6, 23.24], [-12.82, 3.36, 23.27], [-0.92, 6.83, 23.18], [-11.24, 7.6, 23.2], [-11.01, 1.74, 21.64], [-13.2, 5.87, 21.62], [-13.92, 2.7, 19.88], [-8.32, 3.99, 20.08], [-10.16, 7.0, 20.07], [-11.39, 4.26, 19.73], [-0.92, 5.04, 20.11], [-12.76, 8.47, 20.09], [-13.48, 6.0, 18.4], [-10.48, 1.61, 18.55], [-2.92, 0.51, 29.35], [-0.93, 3.95, 29.35], [-6.33, 4.78, 29.35], [-5.57, 7.52, 29.29], [-8.32, 2.75, 29.29], [-3.68, 3.25, 29.28], [-3.39, 5.93, 28.09], [-5.86, 1.65, 28.09], [-6.47, 6.99, 26.36], [-0.92, 8.07, 26.36], [-2.77, 2.72, 26.36], [-3.8, -0.01, 26.39], [-8.32, 0.7, 26.38], [-5.45, 4.27, 26.39], [-5.85, 1.65, 24.81], [-3.39, 5.93, 24.81], [-2.72, 0.6, 23.24], [-0.92, 3.75, 23.17], [-6.51, 4.88, 23.28], [-5.4, 7.6, 23.2], [-8.32, 2.47, 22.91], [-3.82, 3.36, 23.27], [-3.44, 5.87, 21.62], [-5.64, 1.74, 21.64], [-6.48, 7.0, 20.07], [-0.92, 8.16, 20.09], [-2.72, 2.7, 19.88], [-3.88, 8.47, 20.09], [-8.32, 1.04, 20.7], [-5.25, 4.26, 19.73], [-6.16, 1.61, 18.55], [-3.16, 6.0, 18.4]], "largest_force_eV_per_A": 0.106}, "notes_on_the_results": {"warnings": ["The joined cell has rearranged, moving an atom of Ni in Ni₂Si by 1.6 Å, and another search could end elsewhere."]}, "run_times": ["structure search with the learned potential PET-MAD and D3 (208 atoms): 922 s on 16 vCPUs (Intel Xeon).", "r²SCAN+rVV10 relaxation of a slab in our DFT code, 7 runs (64 to 208 atoms): 84 to 1,967 s each on 16 vCPUs (AMD EPYC, Intel Xeon).", "r²SCAN+rVV10 single point of a slab in our DFT code, 7 runs (64 to 208 atoms): 51 to 1,126 s each on 16 vCPUs (Intel Xeon)."]}